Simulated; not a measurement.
{"formula": "Cs2SrCoF6", "space_group": "Fm-3m", "property": "effective masses", "method": {"name": "r²SCAN+U without spin–orbit coupling or phonons, as the bare bands' conductivity masses, averaged over each edge's carriers at 300 K", "program": "The DFT code and BoltzTraP2 26.3.1"}, "notes": ["The distance to the next band is the least at one k-point, among the states within 0.1 eV of the edge.", "The masses are averaged over magnetic domains.", "A density-of-states mass is that of one band with both spins which would hold as many carriers.", "The moments are held in their order, which a real crystal may have lost at 300 K. Another order, even of nearly the same energy, can halve or double a heavy mass.", "Values are capped at 50 mₑ. A heavier mass is only rough, and the interpolation's noise can make it far too light.", "These masses can depend strongly on the U, and with the same U two codes differed by a quarter in one of our tests. Real carriers in such a crystal may hop as small polarons, which are left out.", "The remaining notes are on the crystal's structure and ground state.", "In our tests on five chlorides and bromides, the gap in r²SCAN with a U was up to 1.5 eV too narrow. We have tested no fluoride, whose gap may be several eV too narrow.", "r²SCAN+U can choose the wrong magnetic order, or give one to a crystal that really has none.", "With a U, an order of the d orbitals can distort a crystal far more than it really does."], "caution": "Some of these results are doubtful; see the notes after them.", "structure": {"cell": {"a": 8.943}, "sites": [["Cs", "8c", 0.25, 0.25, 0.25], ["Sr", "4a", 0, 0, 0], ["Co", "4b", 0.5, 0.5, 0.5], ["F", "24e", 0.2686, 0, 0]], "relaxed_in": "r²SCAN+U (U = 2.3 eV on Co)", "starting_structure": "a calculated one from the Alexandria database"}, "values": {"electron_mass_mₑ": 42, "electron_density_of_states_mass_mₑ": 9.2, "effective_density_of_conduction_states_at_300_K_per_cm3": 7e+20, "conduction_bottom_at": "Γ", "distance_to_the_next_conduction_band_of_its_spin_eV": 1.03, "distance_to_the_conduction_bottom_of_the_other_spin_eV": 1.12, "hole_mass_mₑ": "over 50", "hole_density_of_states_mass_mₑ": 32, "effective_density_of_valence_states_at_300_K_per_cm3": 4.5e+21, "valence_top_at": "X", "distance_to_the_next_valence_band_of_its_spin_eV": 0.0, "distance_to_the_valence_top_of_the_other_spin_eV": 0.86}, "ground_state": {"method": "r²SCAN+U", "program": "dft", "energy_above_hull_meV_per_atom": 14, "magnetic_order": "ferromagnetic", "kind_of_order_is_decided_in_this_method": false}, "notes_on_the_results": {"notes": ["Holes, whose edge lies at X: 97 mₑ in all directions. Their density-of-states mass, that of one band with both spins which would hold as many carriers as all their valleys do, is 31.7 mₑ. At the edge's own wavevector, the next band of its spin lies 0.07 eV lower. Among the states within 0.1 eV of the edge, that vertical distance falls to zero. The other spin's edge lies about 0.86 eV lower.", "The remaining notes are on the crystal's structure and ground state.", "The crystal's relaxation began in space group I4/mmm with 10 atoms in the primitive cell, and ended within 0.03 Å of the higher symmetry of space group Fm-3m.", "The magnetic order is undecided, since the lowest states are too close to rank with confidence."], "on_the_method": {"known_error": "We have no test on magnets or on bands as narrow as its electrons' and holes', whose masses depend strongly on the functional and the U, and whose real carriers often hop as small polarons."}}, "run_times": {"this_property": ["r²SCAN+U single point with band energies, 4 runs (10 atoms, 6×6×6 k-mesh, spin-polarised): from 12 s (bands at 40 k-points) to 23 s (bands at 320 k-points) on 16 vCPUs (Intel Xeon), summing to 71 s.", "r²SCAN+U single point with band energies (10 atoms, 6×6×6 k-mesh, bands at 1 k-point, spin-polarised): 25 s on 4 vCPUs (Intel Xeon).", "BoltzTraP2, band interpolation and Boltzmann transport (10 atoms, 3 bands, 44 irreducible k-points): 4 s on 4 vCPUs (Intel Xeon).", "Together these used 21 vCPU-minutes."]}}